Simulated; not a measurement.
{"formula": "Y2Sb", "space_group": "I4/mmm", "property": "orbital make-up of the electronic states", "method": {"name": "r²SCAN+rVV10, with Löwdin's projections of the states", "program": "our DFT code", "known_error": "In our tests on 61 crystals, our DFT code and VASP agreed within 0.05 eV on a centre and 1 point on a share nine times in ten, but another choice of orbitals often changes a share by 10 to 60% of itself, and typically moves a centre by 0.1 eV, or by 0.3 for an early metal's d and 0.7 for a metal's p."}, "notes": ["Our DFT code projects the states on free atoms' orbitals, made orthogonal by Löwdin's method, and our own script averages over energy, so counts and shares are approximate.", "A shell's centre is the mean energy of the middle 80% of its filled states, over all its element's atoms, and its marks are the means around their 10% and 90% points. Its count includes its share of the bonds, so a formally empty shell has one too.", "Energies are from the Fermi level, and states are counted down to −17 eV. A shell may have gaps between its marks, so its centre is a mean and needn't be a level. Weight in a distant band can pull a mark far out, and the centre too.", "Densities of states are of both spins, and are converged to about 5%, except beside narrow peaks and in dips. Those at the Fermi level are averaged over about 0.1 eV, so beside a steep edge they take in its tail.", "The rest of the states lies in shells that aren't named, such as most elements' outer s, or in no orbital, as between the atoms. Most metals' empty p shells aren't projected on, so their neighbours' counts and shares take in part of that weight.", "The d shell of Y is wide enough to take in part of the neighbours' states, so its weight in the filled states and at the Fermi level can be too high.", "These states are calculated without spin–orbit coupling, which would split Sb 5p."], "caution": "The crystal's structure or ground state is in some doubt; see the notes after the results.", "structure": {"cell": {"a": 4.443, "c": 16.944}, "sites": [["Y", "4c", 0, 0.5, 0], ["Y", "4e", 0, 0, 0.1787], ["Sb", "4e", 0, 0, 0.3622]], "relaxed_in": "r²SCAN+rVV10", "starting_structure": "a calculated one from the Open Quantum Materials Database"}, "values": {"filled_shells": {"Y 4d": {"electrons_per_atom": 2.2, "centre_eV": -1.77, "lower_mark_eV": -5.8, "upper_mark_eV": -0.2}, "Sb 5s": {"electrons_per_atom": 1.5, "centre_eV": -9.93, "lower_mark_eV": -10.3, "upper_mark_eV": -9.2}, "Sb 5p": {"electrons_per_atom": 3.8, "centre_eV": -3.2, "lower_mark_eV": -4.4, "upper_mark_eV": -2.2}}, "states_at_the_fermi_level_per_eV_per_atom": 0.83, "mean_states_per_eV_per_atom_in_ranges_from_the_fermi_level": {"−1.5 to 0 eV": 0.6, "−0.3 to 0 eV": 0.8, "0 to 0.3 eV": 0.92, "0 to 1.5 eV": 0.72}, "shares_at_the_fermi_level_percent": {"Y 4d": 86, "Sb 5p": 3, "the rest": 10}, "states_at_the_fermi_level_per_eV_per_atom_of_its_element": {"Y 4d": 1.07, "Sb 5s": 0.01, "Sb 5p": 0.08}}, "ground_state": {"method": "r²SCAN+rVV10", "program": "our DFT code", "energy_above_hull_meV_per_atom": 30, "magnetic_order": "ferromagnetic"}, "notes_on_the_results": {"notes": ["Within 1.5 eV of the Fermi level the density of states, per eV and atom and averaged over about 0.1 eV, is highest (0.95) at +0.20 eV. Within 1.5 eV of the Fermi level it is lowest (0.26) at −1.45 eV.", "The remaining notes are on the crystal's structure and ground state.", "Another structure of this formula, one built by analogy with a form of Sc₂Sb, in space group P4/nmm, lies 24 meV per atom below the crystal.", "DFT often gives a metal weak moments that the real one lacks, so this one's may not be real."]}, "run_times": {"this_property": ["Our DFT code, r²SCAN+rVV10 single point with density of states (6 atoms, 8×8×8 k-mesh, 15×15×15 k-mesh for the density of states, spin-polarised): 26 s on 16 vCPUs (AMD EPYC)."]}}